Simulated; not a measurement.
{"formula": "Ni3InSn5", "space_group": "C2/m", "property": "electric field gradients and quadrupole couplings", "method": {"name": "r²SCAN", "program": "our DFT code", "known_error": "In our tests on 74 crystals, 83 quadrupole couplings of various elements lay typically 10% from the measured ones, and within 25% four times in five, though small ones can be far off."}, "notes": ["The gradients are for atoms at rest. Vzz is the tensor's principal value of largest size. A coupling is the size of eQVzz/h, for the isotope's tabulated quadrupole moment Q (Stone, IAEA, INDC(NDS)-0833, 2021). A site's number counts its element's sites in the structure's order.", "Spin–orbit coupling is left out, which can move the gradients at and beside In and Sn. In our tests it moved some heavy elements' by next to nothing, and Bi's in Bi₂Se₃ by over half.", "The gradient at Ni1, Ni2, Ni3 and Ni4 is less sure than the known error says. In our repeats of gradients over 0.3 × 10²¹ V/m² that passed our other checks, our DFT code's and VASP's sizes differed by over a quarter at 17 of 48 sites of Ni and 12 of 44 of Ir, against 4% of all others.", "The remaining notes are on the crystal's structure and ground state.", "r²SCAN puts grey tin, the reference for Sn, about 0.1 eV per atom too far below white tin, the metal (against the real difference in Mehl et al., arXiv:2010.07168). So a metal's formation energy can be about 0.1 eV too high for each Sn atom, as our fit to measured intermetallics also finds, with a wide scatter. That changes its energy above the hull only where elemental Sn is a competing phase."], "caution": "Some of these results are doubtful; see the notes after them.", "values": {"sites": {"Ni1": {"Vzz_1e21_V_per_m2": 1.51, "asymmetry": 0.1, "isotope": "61Ni", "quadrupole_coupling_size_MHz": 5.92, "highest_NQR_line_MHz": 2.97}, "Ni2": {"Vzz_1e21_V_per_m2": -2.73, "asymmetry": 0.84, "isotope": "61Ni", "quadrupole_coupling_size_MHz": 10.7, "highest_NQR_line_MHz": 5.93}, "Ni3": {"Vzz_1e21_V_per_m2": 1.15, "asymmetry": 0.94, "isotope": "61Ni", "quadrupole_coupling_size_MHz": 4.49, "highest_NQR_line_MHz": 2.55}, "Ni4": {"Vzz_1e21_V_per_m2": 1.19, "asymmetry": 0.6, "isotope": "61Ni", "quadrupole_coupling_size_MHz": 4.65, "highest_NQR_line_MHz": 2.46}, "In": {"Vzz_1e21_V_per_m2": -23.4, "asymmetry": 0.91, "Vzz_axis": "towards a neighbouring Ni", "isotope": "115In", "quadrupole_coupling_size_MHz": 437, "highest_NQR_line_MHz": 67.6}, "Sn1": {"Vzz_1e21_V_per_m2": 28.1, "asymmetry": 1.0}, "Sn2": {"Vzz_1e21_V_per_m2": 28.3, "asymmetry": 0.84}, "Sn3": {"Vzz_1e21_V_per_m2": 27.8, "asymmetry": 0.89}, "Sn4": {"Vzz_1e21_V_per_m2": 27.6, "asymmetry": 0.97}}}, "structure": {"cell": {"a": 11.183, "b": 8.53, "c": 9.323, "beta": 118.06}, "sites": [["Ni", "2a", 0, 0, 0], ["Ni", "2c", 0, 0, 0.5], ["Ni", "4i", 0.3314, 0, 0.8316], ["Ni", "4i", 0.337, 0, 0.3301], ["In", "4i", 0.0992, 0, 0.3092], ["Sn", "4g", 0, 0.2901, 0], ["Sn", "4i", 0.2338, 0, 0.0239], ["Sn", "4i", 0.4251, 0, 0.6359], ["Sn", "8j", 0.1625, 0.2102, 0.6639]], "relaxed_in": "r²SCAN", "starting_structure": "a calculated one from the Alexandria database"}, "ground_state": {"method": "r²SCAN", "program": "our DFT code", "energy_above_hull_meV_per_atom": 82, "magnetic_order": "none"}, "notes_on_the_results": {"notes": ["By Löwdin's projections, In's p orbital along the axis of Vzz holds 0.82 electrons, and the two across it 0.56 each on average. These counts move charge from anions to cations, so they compare only between sites with like neighbours, and to about 0.03 electron. In our tests such counts followed large changes of a gradient, but not always those of about 10%.", "At Ni1, Ni2, Ni3, Ni4, Sn1, Sn2, Sn3 and Sn4, a coarser mesh of k-points may change the gradient by up to a quarter, or by 0.04 × 10²¹ V/m² where it is small.", "Where the asymmetry is near 1, Vzz's sign and axis say little."]}, "run_times": {"this_property": ["Our DFT code, r²SCAN single point with electric field gradients, 2 runs (18 atoms): 73 s (245 k-points) and 97 s (486 k-points) on 16 vCPUs (Intel Xeon).", "Our DFT code, r²SCAN single point (18 atoms, 245 k-points): 81 s on 16 vCPUs (Intel Xeon).", "Together these used 67 vCPU-minutes."]}}